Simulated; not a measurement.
{"formula": "Sn2Ta2O7", "space_group": "Fd-3m", "property": "elastic stiffness", "method": {"name": "r²SCAN, from the stresses under strains of about 1% with the atoms relaxed, at 0 K", "program": "dft", "known_error": "In our tests of r²SCAN on semiconductors and insulators without moments, the bulk modulus was typically 6% from the measured one (167 crystals), and the shear modulus 4%, mostly too high (57)."}, "notes": ["The constants are the independent ones, in Voigt's notation.", "The first three moduli are a polycrystal's, as Hill's means of Reuss's and Voigt's bounds, and they give the sound speeds and the Debye temperature. The hydrostatic bulk modulus is a single crystal's, in the limit of zero pressure. The minimum conductivity is Cahill's estimate of what vibrations alone would carry in the same solid fully disordered, at high temperature, and isn't the crystal's.", "An elastically stable crystal can still have unstable vibrations.", "The values leave out spin–orbit coupling.", "The remaining notes are on the crystal's structure and ground state.", "The gap in r²SCAN is typically 20 to 30% too narrow, by our tests."], "values": {"bulk_modulus_GPa": 166, "shear_modulus_GPa": 92.4, "young_modulus_GPa": 234, "poisson_ratio": 0.27, "elastically_stable": true, "elastic_constants_GPa": {"C11": 268, "C12": 115, "C44": 105}, "density_g_per_cm3": 7.87, "hydrostatic_bulk_modulus_GPa": 166, "bulk_modulus_bounds_GPa": [166, 166], "shear_modulus_bounds_GPa": [91.4, 93.5], "universal_anisotropy_index": 0.12, "bulk_over_shear_modulus": 1.8, "young_moduli_along_x_y_z_GPa": [199, 199, 199], "linear_compressibilities_along_x_y_z_per_TPa": [2.01, 2.01, 2.01], "longitudinal_sound_speed_km_per_s": 6.06, "transverse_sound_speed_km_per_s": 3.43, "mean_sound_speed_km_per_s": 3.81, "debye_temperature_K": 475, "minimum_lattice_thermal_conductivity_W_per_m_K": 1.3}, "measured": ["Measured: density 8.33 g/cm³ (sukulaite, synthetic)."], "structure": {"origin_choice": 2, "cell": {"a": 10.629}, "sites": [["Sn", "16c", 0, 0, 0], ["Ta", "16d", 0.5, 0.5, 0.5], ["O", "8a", 0.125, 0.125, 0.125], ["O", "48f", 0.4377, 0.125, 0.125]], "relaxed_in": "r²SCAN", "starting_structure": "a calculated one from the Materials Project"}, "ground_state": {"method": "r²SCAN", "program": "dft", "energy_above_hull_meV_per_atom": 137, "magnetic_order": "none"}, "run_times": {"this_property": ["r²SCAN relaxation in a fixed cell for the elastic constants, 2 runs (22 atoms, 4×4×4 k-mesh, 4 steps): 11 to 14 s each on 16 vCPUs (AMD EPYC)."]}}